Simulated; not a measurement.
{"formula": "CsLi2P", "space_group": "R-3m", "property": "band gap", "method": {"name": "HSE06, without phonons or spin–orbit coupling, but for the values that name the coupling", "program": "dft", "known_error": "In our tests on 150 semiconductors to which it gave 1 to 4 eV, HSE06 missed the measured gap by 0.3 eV on average, and was up to about 1 eV too narrow in ionic ones."}, "structure": {"cell": {"a": 4.345, "c": 18.404}, "sites": [["Cs", "3a", 0, 0, 0], ["Li", "6c", 0, 0, 0.1795], ["P", "3b", 0, 0, 0.5]], "relaxed_in": "r²SCAN+rVV10", "starting_structure": "a calculated one from the Alexandria database"}, "values": {"band_gap_eV": 1.32, "gap_type": "direct", "valence_top_at": "Γ", "conduction_bottom_at": "Γ", "least_direct_gap_eV": 1.32, "band_gap_with_spin_orbit_eV": 1.3}, "ground_state": {"method": "r²SCAN+rVV10", "program": "dft", "energy_above_hull_meV_per_atom": 0, "band_gap_eV": 0.95, "magnetic_order": "none"}, "notes_on_the_results": {"notes": ["The gap with spin–orbit coupling is HSE06's, less the 0.02 eV that the coupling takes from the gap in r²SCAN on this structure."]}, "run_times": {"this_property": ["HSE06 single point with band energies (4 atoms, 196 k-points, bands at 2 k-points): 7 s on 16 vCPUs (Intel Xeon).", "r²SCAN single point, 2 runs (4 atoms): 5 s (108 k-points) and 7 s (392 k-points) on 4 vCPUs (Intel Xeon).", "r²SCAN single point with band energies, 2 runs (4 atoms, 108 k-points): 7 s (bands at 13 k-points) and 8 s (bands at 90 k-points) on 4 vCPUs (Intel Xeon).", "r²SCAN+SOC single point with band energies (4 atoms, 108 k-points, with a search for the band edges over many further k-points): 6 s on 16 vCPUs (Intel Xeon).", "Together these used 5.3 vCPU-minutes.", "Of these, the runs added for a study of the band edges with spin–orbit coupling (methods run: r²SCAN, r²SCAN+SOC) used 3.4 vCPU-minutes.", "A calculation may also rest on runs that weren't added for it."]}}